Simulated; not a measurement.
{"material": "amorphous In₅₆Sn₂₀Mg₁₉Si₅ oxide", "nominal_atomic_percent": {"In": 22.13, "Mg": 7.51, "O": 60.47, "Si": 1.98, "Sn": 7.91}, "how_its_cells_were_made": "The learned potential PET-MAD-S 1.6 cooled 6 melts of about 100 atoms (starting temperature 3100 to 4300 K) at 68 to 94 K/ps, with its pressure corrected to DFT's, to 45% of their starting temperature, and then to 300 K in a few ps. VASP, in r²SCAN+rVV10 without spin, then relaxed each glass's atoms and volume at 0 K. Springs kept the hot anions from pairing. So fast a quench leaves more disorder than a real glass has, and the composition may really crystallise or unmix.", "cells": 6, "density": {"method": "The volume that VASP's r²SCAN+rVV10 gave after the learned potential's quench.", "known_error": "It was 4% from the measured density (root mean square) in 45 oxide glasses and dense films.", "g_per_cm3": 6.1}, "thermal_conductivity": {"method": "Calculated by the harmonic theory of Allen and Feldman, in r²SCAN+rVV10 without spin, by our plane-wave PAW DFT code. That relaxed each cell's atoms again at its volume, to 0.003 eV/Å, and found its force constants by perturbation theory, at 500 eV and Γ. They were interpolated to 4×4×4 wavevectors, with the long-ranged forces of the Born charges. A mode's diffusivity sums its couplings to the others by the heat flux, and we gave that sum's delta function a Gaussian's standard deviation of 1.1 meV, which is four spacings of the lower half of the modes. The modes have Bose–Einstein statistics, and the structure is frozen at every temperature. Anharmonicity, the long free paths of sound waves, any electrons' heat and a film's interfaces are left out.", "known_error": "It usually reads low, and it failed its check on films. For about 55 bulk oxide glasses at room temperature, it gave a median 0.8 of the measured value, and 0.65 to 1.1 for eight in ten. About a quarter of those were measured as diffusivities, which we multiplied by our own heat capacities. For 19 oxide and nitride films the median was 0.8 too, but that range was 0.5 to 1.6, and it predicted the changes between one laboratory's films no better than assuming none. In–Zn and In–Ga–Zn oxides read 0.45 to 0.75, and no oxide of Hf or Zr could be checked. Other temperatures are nearly unchecked, and the cold values can be much lower still, as Si₃N₄'s was at 100 K.", "numerical_tests": "In tests on three to fourteen oxide cells each, other k-points, a higher cutoff or HSE06 moved the value at 300 K by under 2%. Twice the atoms moved Al₂O₃'s by 2%, and SiO₂'s by −1 ± 8%. VASP's force constants, with our own sum, agreed within 3% in two cells.", "cautions": ["Some of these results are doubtful; see the notes after them."], "at_300_k_w_per_m_k": 0.771, "its_standard_error_over_the_cells": 0.02, "by_cell_at_300_k_w_per_m_k": {"1": 0.723, "2": 0.724, "3": 0.764, "4": 0.818, "5": 0.826, "6": 0.773}, "thermal_diffusivity_at_300_k_mm2_per_s": 0.31, "by_temperature_w_per_m_k": {"100 K": 0.414, "150 K": 0.555, "200 K": 0.655, "250 K": 0.724, "300 K": 0.771, "400 K": 0.829, "500 K": 0.859, "600 K": 0.878}, "notes_on_the_results": {"cautions": ["In cells 5 and 6, the Bragg reflections are near or over our limit for a glass, so there may be some crystalline order."]}}, "minimum_thermal_conductivity": {"method": "Cahill and Pohl's formula, for comparison, with the speeds of sound from Voigt's averages of VASP's r²SCAN+rVV10 elastic constants. For those a learned potential proposed how the ions follow a strain.", "known_error": "For about 75 oxides and nitrides, the value at 300 K was a median 1.0 times the measured one, and 0.7 to 1.6 for eight in ten. Such cells' Young's moduli average about a fifth under the measured ones, so the speeds are probably a tenth low.", "longitudinal_and_transverse_speeds_km_per_s": [5.41, 2.77], "at_300_k_w_per_m_k": 0.98, "at_high_temperature_w_per_m_k": 1.1}, "thermodynamics": {"method": "Our harmonic sums over the same r²SCAN+rVV10 modes of our DFT code, at constant volume.", "known_error": "They weren't checked against measurements. They leave out anharmonicity, expansion, the glass transition and the configurational entropy.", "heat_capacity_j_per_g_k": {"100 K": 0.172, "150 K": 0.257, "200 K": 0.324, "250 K": 0.373, "300 K": 0.408, "400 K": 0.453, "500 K": 0.478, "600 K": 0.493}, "vibrational_entropy_at_300_k_j_per_k_and_mole_of_atoms": 20.3, "zero_point_energy_mev_per_atom": 66.4}, "vibrations": {"method": "Our sums over the same harmonic r²SCAN+rVV10 modes and Allen–Feldman diffusivities of our DFT code, with the cells pooled. A participation ratio is 1 where all atoms share a mode's energy equally.", "known_error": "They weren't checked against measurements. In four cells of various glasses, VASP's wavenumbers agreed within about 5 cm⁻¹ (root mean square). So small a cell describes the lowest band poorly, and overstates a localised mode's participation ratio.", "columns": ["per cent of the modes", "their mean diffusivity in mm²/s", "per cent of the conductivity at 300 K", "their mean participation ratio at Γ", "per cent of the infrared intensity at Γ, by the Born charges of every cell"], "by_wavenumber_per_cm": {"0 to 100": [9.4, 0.563, 22.0, 0.23, 1.3], "100 to 200": [20.0, 0.383, 31.0, 0.32, 6.1], "200 to 300": [15.7, 0.262, 15.5, 0.37, 12.9], "300 to 400": [14.4, 0.223, 10.8, 0.31, 20.2], "400 to 500": [13.8, 0.257, 10.3, 0.31, 27.7], "500 to 600": [13.0, 0.231, 7.3, 0.27, 15.2], "600 to 700": [8.7, 0.157, 2.8, 0.16, 7.0], "700 to 800": [2.6, 0.052, 0.2, 0.05, 2.8], "800 to 900": [1.2, 0.019, 0.0, 0.03, 2.1], "900 to 1000": [1.0, 0.041, 0.0, 0.04, 3.2], "1000 to 1100": [0.4, 0.031, 0.0, 0.03, 1.5]}}, "dielectric_response": {"method": "Perturbation theory in r²SCAN+rVV10 by our DFT code, on a shifted 2×2×2 mesh, with the ions' part from the harmonic modes at Γ. One soft mode can dominate that part in a cell, so these are medians over every cell.", "known_error": "These weren't themselves checked against measurements. In 356 oxide cells both constants were a median 2% above those of a method in VASP, whose static constant erred by about 25% against measured oxides. That one was 1.6 to 1.8 times too high for five of nine films with much La or Zr, and only 0.4 to 0.6 of the four highest measured constants, those of Nb₂O₅, SrTa₂O₆, LaLuO₃ and a bismuth borate.", "electronic_dielectric_constant": 4.05, "static_dielectric_constant": 14.5, "mean_born_charges_e": {"In": 3.23, "Mg": 2.1, "O": -2.06, "Si": 3.25, "Sn": 3.93}}, "run_times": ["r²SCAN+rVV10 relaxation, perturbation theory with a field and Allen–Feldman sums in our DFT code, 6 runs (98 to 101 atoms): 540 to 777 s each on 16 vCPUs (AMD EPYC)."]}